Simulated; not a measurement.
{"formula": "Sc4Mg3In", "space_group": "I4/mmm", "property": "relaxed structure and formation energy", "method": {"name": "r²SCAN", "program": "dft", "known_error": "On alloys and other crystals with few anions or none in our tests, it missed measured formation enthalpies by 0.05 eV per atom and volumes by 1.5% on average. Its competing phases and elements may have used any of our builds. Put on one zero, their energies agreed within 0.13 meV per atom in nine of ten, but about one magnetic run in fifty ended in another state."}, "notes": ["A learned potential took the relaxation's first steps, and DFT finished it. No distortion of lower symmetry was looked for, except any that an order of spins or orbitals brings, so the crystal may be unstable against one.", "The hull is built from a list of measured and predicted phases of these elements, in the same method. Most of those were relaxed by a learned potential and then loosely by DFT, which in a few left the potential's cell as it was.", "In our tests the cohesive energies of 22 transition metals missed by 0.4 eV per atom on average, and a compound carries its elements' errors in proportion.", "The states at the Fermi level are averaged over about 0.1 eV.", "A label such as Mg1 counts that element's sites, in the structure's order.", "The formation energy is relative to hcp Sc (ferromagnetic in r²SCAN, unlike the real metal; the moments lower that metal by about 40 meV per Sc atom), hcp Mg and tetragonal In."], "caution": "Some of these results are doubtful; see the notes after them.", "structure": {"cell": {"a": 4.999, "c": 14.58}, "sites": [["Sc", "8g", 0, 0.5, 0.1267], ["Mg", "2a", 0, 0, 0], ["Mg", "4e", 0, 0, 0.2478], ["In", "2b", 0, 0, 0.5]], "relaxed_in": "r²SCAN", "before_relaxation": {"source": "a guess, made by putting other elements into another crystal's structure, and relaxing or resizing it with learned potentials", "space_group": "I4/mmm", "cell": {"a": 5.049, "c": 14.263}, "sites": [["Sc", "8g", 0, 0.5, 0.1251], ["Mg", "2a", 0, 0, 0], ["Mg", "4e", 0, 0, 0.2467], ["In", "2b", 0, 0, 0.5]]}}, "values": {"formation_energy_eV_per_atom": -0.203, "energy_above_hull_meV_per_atom": 4, "cohesive_energy_eV_per_atom": 3.16, "band_gap_eV": 0.0, "states_at_fermi_level_per_eV_per_atom": 0.69, "unenhanced_sommerfeld_coefficient_mJ_per_K2_per_mol_of_atoms": 1.62, "density_g_per_cm3": 3.35, "volume_Å3_per_atom": 22.78, "magnetic_order": "antiferromagnetic", "kind_of_order_is_decided_in_this_method": true, "net_moment_μB_per_formula_unit": 0.0, "dimensions_of_bonding": 3, "is_polar": false, "nearest_neighbours_Å": {"Sc–Mg": 3.06, "Sc–In": 3.11}, "neighbours": {"Sc": "6 Mg (2 at 3.06, 2 at 3.10 and 2 at 3.11 Å), 2 In at 3.11 Å and 6 Sc (4 at 3.54, 1 at 3.60 and 1 at 3.69 Å)", "Mg1": "8 Sc at 3.11 Å, 4 In at 3.54 Å and 2 Mg at 3.61 Å", "Mg2": "8 Sc (4 at 3.06 and 4 at 3.10 Å) and 5 Mg (4 at 3.54 and 1 at 3.61 Å)", "In": "8 Sc at 3.11 Å and 4 Mg at 3.54 Å"}, "lowest_mixture_of_other_formulas": [{"formula": "Sc3In", "space_group": "P6_3/mmc", "share_of_atoms": 0.5, "formation_energy_eV_per_atom": -0.382, "structure_is_from": "the Materials Project"}, {"formula": "ScMg3", "space_group": "P6_3/mmc", "share_of_atoms": 0.5, "formation_energy_eV_per_atom": -0.033, "structure_is_from": "the Materials Project"}], "energy_above_that_mixture_meV_per_atom": 4}, "notes_on_the_results": {"notes": ["Another structure of this formula, one from Alexandria in space group R-3m, lies 5 meV per atom above the crystal, which counts as a tie, and has nearly the same volume.", "The relaxed crystal is itself among the listed phases, one built by analogy with a form of Mg₃Pt₄In.", "DFT often gives a metal weak moments that the real one lacks, so this one's may not be real."]}, "run_times": {"relaxation_and_ground_state": ["The learned potential PET-MAD, first guess at the structure, which DFT may not use (8 atoms): 9 s on 4 vCPUs (AMD EPYC).", "r²SCAN single point, 15 runs: from 6 s (8 atoms, 200 k-points, light settings) to 77 s (8 atoms, 512 k-points, spin-polarised) on 4 vCPUs (AMD EPYC), summing to 5.8 min.", "r²SCAN single point, 4 runs (16 atoms, 128 k-points, spin-polarised, light settings): 9 to 16 s each on 16 vCPUs (AMD EPYC), summing to 49 s.", "r²SCAN relaxation (8 atoms, 243 k-points, 5 steps): 15 s on 4 vCPUs (AMD EPYC).", "r²SCAN relaxation, 2 runs (8 atoms, 512 k-points, spin-polarised, 5 steps): 25 to 46 s each on 16 vCPUs.", "r²SCAN single point with band energies (8 atoms, 512 k-points, bands at 128 k-points, spin-polarised): 22 s on 16 vCPUs (AMD EPYC).", "Together these used 62 vCPU-minutes."]}}